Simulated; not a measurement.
{"formula": "HfTaCAs", "space_group": "P-6m2", "property": "orbital make-up of the electronic states", "method": {"name": "r²SCAN, with Löwdin's projections of the states", "program": "our DFT code", "known_error": "In our tests on 61 crystals, our DFT code and VASP agreed within 0.05 eV on a centre and 1 point on a share nine times in ten, but another choice of orbitals often changes a share by 10 to 60% of itself, and typically moves a centre by 0.1 eV, or by 0.3 for an early metal's d and 0.7 for a metal's p."}, "notes": ["Our DFT code projects the states on free atoms' orbitals, made orthogonal by Löwdin's method, and our own script averages over energy, so counts and shares are approximate.", "A shell's centre is the mean energy of the middle 80% of its filled states, over all its element's atoms, and its marks are the means around their 10% and 90% points. Its count includes its share of the bonds, so a formally empty shell has one too.", "Energies are from the Fermi level, and states are counted down to −17 eV. A shell may have gaps between its marks, so its centre is a mean and needn't be a level. Weight in a distant band can pull a mark far out, and the centre too.", "Densities of states are of both spins, and are converged to about 5%, except beside narrow peaks and in dips. Those at the Fermi level are averaged over about 0.1 eV, so beside a steep edge they take in its tail.", "The rest of the states lies in shells that aren't named, such as most elements' outer s, or in no orbital, as between the atoms. Most metals' empty p shells aren't projected on, so their neighbours' counts and shares take in part of that weight.", "These states are calculated without spin–orbit coupling, which would split Hf 5d and Ta 5d."], "caution": "The crystal's structure or ground state is in some doubt; see the notes after the results.", "values": {"filled_shells": {"Hf 5d": {"electrons_per_atom": 3.0, "centre_eV": null, "lower_mark_eV": null, "upper_mark_eV": -0.8}, "Ta 5d": {"electrons_per_atom": 3.9, "centre_eV": -3.68, "lower_mark_eV": null, "upper_mark_eV": -0.8}, "C 2p": {"electrons_per_atom": 3.3, "centre_eV": -4.32, "lower_mark_eV": -6.2, "upper_mark_eV": -2.7}, "As 4s": {"electrons_per_atom": 1.5, "centre_eV": -11.75, "lower_mark_eV": -13.2, "upper_mark_eV": -8.4}, "As 4p": {"electrons_per_atom": 3.7, "centre_eV": -3.76, "lower_mark_eV": -6.4, "upper_mark_eV": -1.2}}, "states_at_the_fermi_level_per_eV_per_atom": 0.15, "mean_states_per_eV_per_atom_in_ranges_from_the_fermi_level": {"−1.5 to 0 eV": 0.37, "−0.3 to 0 eV": 0.16, "0 to 0.3 eV": 0.2, "0 to 1.5 eV": 0.3}, "shares_at_the_fermi_level_percent": {"Ta 5d": 56, "Hf 5d": 30, "As 4p": 6, "C 2p": 5, "As 4s": 1, "the rest": 2}, "states_at_the_fermi_level_per_eV_per_atom_of_its_element": {"Hf 5d": 0.18, "Ta 5d": 0.34, "C 2p": 0.029, "As 4s": 0.007, "As 4p": 0.037}}, "structure": {"cell": {"a": 3.369, "c": 12.094}, "sites": [["Hf", "2g", 0, 0, 0.3449], ["Ta", "2h", "1/3", "2/3", 0.149], ["C", "2i", "2/3", "1/3", 0.2438], ["As", "1a", 0, 0, 0], ["As", "1d", "1/3", "2/3", 0.5]], "relaxed_in": "r²SCAN", "starting_structure": "a calculated one from the Open Quantum Materials Database"}, "ground_state": {"method": "r²SCAN", "program": "our DFT code", "energy_above_hull_meV_per_atom": 13, "magnetic_order": "none"}, "notes_on_the_results": {"notes": ["Part of Hf 5d lies far down, among the s bands, which pull its lower mark down to −10.1 eV, and can pull its centre too, which comes out at −3.77 eV, so neither is given as a value.", "Part of Ta 5d lies far down, among the s bands, which pull its lower mark down to −9.2 eV, so that isn't given as a value.", "Within 1.5 eV of the Fermi level the density of states, per eV and atom and averaged over about 0.1 eV, is highest (0.62) at −0.85 eV. It stays above half of that from −1.28 to −0.43 eV. Within 1.5 eV of the Fermi level it is lowest (0.13) at −0.05 eV.", "The remaining notes are on the crystal's structure and ground state.", "Another structure of this formula, one from OQMD in space group P-3m1, lies 13 meV per atom below the crystal."]}, "run_times": {"this_property": ["Our DFT code, r²SCAN single point with density of states (8 atoms, 432 k-points, 2,904-point k-mesh for the density of states): 1.7 min on 4 vCPUs (Intel Xeon)."]}}